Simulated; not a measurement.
{"material": "amorphous SiO₂/largely crystalline HfO₂ with an oxide layer of Tc, at 10.9×10¹⁴ cations/cm²", "family": "thinner and thicker dipole layers between amorphous silica and largely crystalline hafnia", "design": {"dopant": "Tc", "codopant": null, "share": 50, "cations": 12}, "added_cations_1e14_per_cm2": {"Tc": 10.88}, "method": "Learned potentials made this structure. NEP89 quenched the two films, and PET-MAD relaxed them, and then, with every mass set to 25 u, melted the middle of the stack at 5000 K, held it at 3200 K for 4.5 ps, cooled it to 1400 K in 9 ps and then to 100 K, and relaxed it. r²SCAN at 500 eV (PAW, Γ point, dipole correction) then relaxed it for up to 12 steps, towards 0.12 eV/Å. Atoms tagged 0 stayed where the potentials put them, and those tagged 2 moved as one body. The undoped stacks' and crystalline oxides' values were calculated beforehand in the DFT code, with the same PAW files. A threshold shift is the vacuum step of a blank, which is the same stack with a layer of HfO₂, less this stack's. In trials with Tc alone, at eight cations a cell, no chain of bonds joined the silica to the hafnia in 8 of 11 cells. The shift of such a cell is that of two separate faces with the oxide between them, and not of a bonded gate stack. The blank's layer has as many cations as this one. What HSE06 adds to the blank is taken from a blank with eight. No cell was tested for whether bonds still join the silica to the hafnia.", "check_against_measurements": "At this dose the method failed its check. With La, Al and Y, mean shifts from the blank were 0.37 V off, where predicting no shift gives 0.29, though the three came out in the measured order. From the stack with no layer, which wasn't the check's zero, they were 0.20 V off. The measured values were interpolated or scaled from other doses, and the other elements and quantities are unchecked at this one. No measured shift was compared for Tc.", "limits": "There is no silicon channel, gate metal or fixed charge, and the layer was put at the interface by hand. The potentials have no explicit long-range electrostatics. PET-MAD's energies favour large dipoles more than r²SCAN's do, so it probably exaggerates differences between layers. The slab's free faces can set its gap. The melt's height is fixed by an assumed volume for each oxide, which the added thickness mostly repeats.", "note": "This is one small glass. Its step scatters from glass to glass by 0.6 to 1.2 V, depending on the layer, so only the mean of many is a prediction. A state's shares are as the DFT code divides it among the atoms, and another division would give other shares.", "zero_of_the_shifts": "The blank only adds HfO₂ to HfO₂, which should shift nothing, yet its vacuum step lies 0.41 ± 0.05 V from that of the stack with no layer, for an unknown cause. So the zero of these shifts is unsure by about that much, and those from the blank were mostly more negative than the measured ones.", "left_out_of_the_mean_because": "the gap was under 0.2 eV", "r2SCAN": {"vacuum_step_hafnia_less_silica_eV": 0.089, "slab_gap_eV": 0.021, "highest_filled_state_shares": {"O": 0.96, "Si": 0.0, "Hf": 0.03, "Tc": 0.01}, "lowest_empty_state_shares": {"O": 0.45, "Si": 0.01, "Hf": 0.0, "Tc": 0.53}, "threshold_shift_V": -1.527, "largest_force_left_eV_per_angstrom": 0.359, "dopants": {"Tc": {"effective_coordination_number": 3.87, "oxygen_bond_angstrom": 1.725, "share_of_its_oxygens_on_Si": 0.12, "share_of_its_oxygens_on_Hf": 0.27}}, "Si_O_Si_bridges": 45, "oxygens_on_one_Si": 6, "O_O_bonds": 0}, "structure_from_the_learned_potentials": {"cell_angstrom": [10.5, 10.5, 35.0], "elements": "O Si Si O O Si Si O O Si O O O O O O Si Si O O O O O Si O O O O O Si O O Si Si Si O O O O O Si O Si O O Si O Si O O O O O O Si Si Si O Si O Si O O O O O Si Si Si O O O O O Hf O O O O O Hf O Hf O Hf O O O O Hf O O O O O Hf O Hf Hf O Hf O O Hf Hf O O O O Hf O O Hf O O Hf Hf O Hf Hf O Hf Hf O O O Hf O O O O Hf O Hf O O Hf Hf O O O O O O O O O Tc O Tc Tc O O Tc O Tc O O O Tc Tc O O O O O Tc O O O O O O O O Tc O O O O O Tc O O O O O O O O Tc O O O O O O Tc", "tags": "100010010110110111110011000011111010011100101100100110011100101100100111222212212121221211222221122221211212112212211212111111212112211222111111111111111111111111111111111111111111111111111111111111", "positions_angstrom": [[1.993, 6.643, 10.458], [0.858, 0.258, 6.413], [0.683, 7.931, 6.066], [0.767, 7.976, 7.696], [7.387, 9.853, 14.212], [5.648, 7.048, 6.32], [1.409, 3.101, 6.478], [0.467, 7.614, 14.898], [6.904, 7.275, 5.268], [3.078, 2.41, 11.95], [10.368, 2.775, 12.495], [8.52, 2.298, 7.941], [4.67, 2.299, 11.936], [5.617, 10.446, 11.621], [2.857, 6.079, 7.785], [2.227, 1.618, 13.09], [1.741, 8.084, 11.23], [6.009, 1.5, 11.543], [6.695, 5.594, 11.064], [1.021, 3.416, 14.751], [10.346, 3.455, 6.22], [1.143, 9.414, 5.532], [2.739, 3.945, 12.316], [9.377, 8.793, 10.917], [4.306, 6.373, 5.664], [8.108, 4.556, 6.719], [7.948, 8.412, 7.352], [8.141, 2.042, 5.468], [8.139, 9.758, 11.365], [7.678, 2.62, 9.304], [8.444, 5.876, 9.029], [2.008, 9.076, 9.967], [5.393, 6.537, 11.22], [8.178, 8.204, 5.732], [6.584, 9.329, 10.985], [1.36, 10.481, 7.936], [1.685, 6.778, 5.538], [2.459, 2.059, 10.491], [6.447, 9.321, 9.366], [0.225, 8.446, 11.772], [8.206, 0.493, 6.021], [6.148, 6.028, 7.468], [9.887, 3.577, 11.189], [6.993, 0.261, 7.116], [2.613, 8.354, 12.575], [0.827, 2.239, 13.652], [1.627, 2.932, 8.066], [8.802, 3.104, 6.544], [9.937, 9.322, 9.491], [5.395, 8.51, 7.049], [6.852, 3.969, 8.97], [8.808, 2.665, 10.445], [4.528, 6.611, 9.843], [9.749, 0.4, 6.536], [2.838, 5.842, 6.191], [1.952, 3.303, 9.576], [8.226, 5.919, 10.649], [9.186, 4.981, 11.536], [6.639, 9.308, 7.785], [1.596, 1.596, 5.845], [3.309, 5.161, 13.18], [2.412, 4.269, 5.906], [5.958, 7.987, 11.597], [6.544, 1.706, 10.022], [9.667, 7.594, 5.542], [8.064, 9.692, 5.027], [3.095, 5.995, 9.399], [0.899, 9.18, 8.787], [7.376, 5.182, 8.037], [8.575, 7.422, 10.966], [0.604, 3.908, 10.204], [3.126, 4.403, 9.65], [4.637, 6.543, 28.162], [4.307, 8.292, 29.973], [3.159, 10.043, 29.547], [7.116, 4.793, 29.927], [6.027, 6.629, 24.355], [9.56, 8.296, 29.97], [7.159, 10.046, 27.967], [4.607, 8.844, 19.635], [0.495, 1.293, 28.441], [0.833, 4.83, 26.297], [5.752, 4.792, 28.448], [3.962, 4.66, 14.587], [3.162, 3.042, 29.545], [1.864, 4.798, 29.923], [8.687, 6.84, 20.694], [7.165, 6.537, 27.965], [3.511, 9.993, 24.325], [7.431, 10.045, 25.885], [4.635, 3.043, 28.154], [4.633, 10.046, 28.162], [9.886, 6.546, 28.157], [1.862, 1.293, 29.913], [9.559, 4.798, 29.973], [2.134, 10.024, 25.864], [0.676, 10.087, 24.469], [8.415, 6.543, 29.55], [5.75, 1.295, 28.452], [9.557, 1.289, 29.969], [8.413, 3.044, 29.555], [3.73, 6.523, 24.37], [1.909, 3.047, 27.961], [2.035, 2.976, 25.856], [4.664, 1.144, 24.597], [7.165, 3.043, 27.969], [4.274, 4.514, 22.852], [9.885, 3.047, 28.165], [2.828, 2.278, 23.859], [9.892, 1.228, 24.705], [9.879, 10.043, 28.152], [7.118, 8.293, 29.919], [10.065, 4.984, 24.511], [1.909, 10.04, 27.96], [1.914, 6.542, 27.96], [7.152, 3.049, 25.729], [7.437, 6.496, 25.826], [4.304, 1.297, 29.973], [7.184, 0.665, 22.702], [3.161, 6.542, 29.548], [6.127, 10.034, 24.266], [4.73, 8.31, 24.616], [2.236, 6.476, 25.825], [8.574, 1.274, 26.224], [8.582, 4.591, 25.825], [8.559, 8.332, 26.081], [0.5, 4.797, 28.446], [3.291, 4.61, 25.594], [1.866, 8.295, 29.917], [5.105, 3.128, 25.058], [0.761, 8.27, 26.301], [8.413, 10.042, 29.549], [7.116, 1.297, 29.928], [10.03, 8.31, 24.631], [3.216, 1.311, 26.135], [4.306, 4.789, 29.968], [0.499, 8.296, 28.442], [5.748, 8.294, 28.449], [6.022, 8.333, 26.278], [6.011, 1.196, 26.25], [6.086, 4.928, 26.376], [8.691, 10.068, 24.13], [0.726, 1.292, 26.331], [3.05, 6.834, 20.814], [0.405, 1.527, 22.391], [1.702, 1.408, 16.606], [5.431, 4.876, 17.072], [1.831, 2.504, 22.38], [6.181, 0.465, 20.612], [9.16, 8.395, 21.118], [6.979, 0.968, 14.41], [7.278, 4.29, 20.664], [9.848, 3.742, 19.98], [4.965, 4.9, 24.302], [5.403, 1.058, 15.003], [5.683, 0.648, 18.984], [1.947, 9.479, 17.835], [7.783, 9.333, 21.668], [6.64, 4.423, 23.938], [0.902, 0.149, 15.837], [2.029, 7.738, 14.323], [6.722, 3.93, 14.832], [7.989, 2.083, 23.99], [2.172, 9.665, 20.62], [5.75, 6.51, 20.644], [10.124, 9.987, 16.67], [4.528, 7.639, 20.876], [1.474, 4.133, 22.143], [4.746, 8.364, 22.475], [0.857, 6.582, 24.357], [2.791, 2.006, 21.091], [6.44, 10.036, 17.986], [4.463, 5.959, 12.396], [0.982, 1.125, 19.206], [10.266, 8.324, 22.46], [8.688, 3.563, 21.175], [9.893, 3.042, 17.139], [8.051, 1.624, 15.519], [8.833, 6.623, 24.304], [0.089, 0.985, 14.408], [9.379, 5.217, 15.589], [0.093, 4.214, 16.17], [6.117, 6.585, 15.041], [9.286, 4.331, 22.648], [2.056, 9.631, 14.963], [7.093, 1.815, 12.73], [3.226, 7.348, 15.424], [0.409, 3.06, 24.505], [8.346, 1.842, 21.359], [5.496, 1.578, 22.843], [2.224, 0.009, 19.176], [9.894, 9.134, 19.793], [1.183, 5.122, 17.065], [3.268, 8.259, 26.083], [1.99, 6.038, 13.481], [3.847, 0.834, 18.794], [6.246, 2.141, 18.493], [5.592, 5.037, 15.412]]}, "structure_after_r2SCAN": {"cell_angstrom": [10.5, 10.5, 35.0], "elements": "O Si Si O O Si Si O O Si O O O O O O Si Si O O O O O Si O O O O O Si O O Si Si Si O O O O O Si O Si O O Si O Si O O O O O O Si Si Si O Si O Si O O O O O Si Si Si O O O O O Hf O O O O O Hf O Hf O Hf O O O O Hf O O O O O Hf O Hf Hf O Hf O O Hf Hf O O O O Hf O O Hf O O Hf Hf O Hf Hf O Hf Hf O O O Hf O O O O Hf O Hf O O Hf Hf O O O O O O O O O Tc O Tc Tc O O Tc O Tc O O O Tc Tc O O O O O Tc O O O O O O O O Tc O O O O O Tc O O O O O O O O Tc O O O O O O Tc", "tags": "100010010110110111110011000011111010011100101100100110011100101100100111222212212121221211222221122221211212112212211212111111212112211222111111111111111111111111111111111111111111111111111111111111", "positions_angstrom": [[2.037, 6.656, 10.461], [0.858, 0.258, 6.413], [0.683, 7.931, 6.066], [0.767, 7.976, 7.696], [7.444, 10.186, 14.373], [5.648, 7.048, 6.32], [1.409, 3.101, 6.478], [0.838, 7.862, 15.029], [6.904, 7.275, 5.268], [3.157, 2.447, 11.927], [10.36, 2.582, 12.488], [8.52, 2.298, 7.941], [4.747, 2.335, 11.933], [5.693, 10.459, 11.655], [2.857, 6.079, 7.785], [2.317, 1.622, 13.035], [1.807, 8.11, 11.218], [6.064, 1.514, 11.533], [6.745, 5.593, 11.053], [1.094, 3.455, 14.605], [10.346, 3.455, 6.22], [1.143, 9.414, 5.532], [2.816, 3.981, 12.319], [9.439, 8.755, 10.951], [4.306, 6.373, 5.664], [8.108, 4.556, 6.719], [7.948, 8.412, 7.352], [8.141, 2.042, 5.468], [8.188, 9.701, 11.396], [7.681, 2.617, 9.298], [8.47, 5.841, 9.031], [2.042, 9.081, 9.934], [5.448, 6.538, 11.194], [8.178, 8.204, 5.732], [6.632, 9.338, 10.991], [1.36, 10.481, 7.936], [1.685, 6.778, 5.538], [2.564, 2.071, 10.463], [6.484, 9.338, 9.37], [0.309, 8.469, 11.79], [8.206, 0.493, 6.021], [6.148, 6.028, 7.468], [9.906, 3.477, 11.223], [6.993, 0.261, 7.116], [2.744, 8.383, 12.519], [0.904, 2.169, 13.641], [1.627, 2.932, 8.066], [8.802, 3.104, 6.544], [9.955, 9.309, 9.516], [5.395, 8.51, 7.049], [6.852, 3.969, 8.97], [8.83, 2.62, 10.414], [4.569, 6.601, 9.824], [9.749, 0.4, 6.536], [2.838, 5.842, 6.191], [1.982, 3.292, 9.574], [8.291, 5.868, 10.663], [9.205, 4.888, 11.557], [6.639, 9.308, 7.785], [1.596, 1.596, 5.845], [3.427, 5.16, 13.208], [2.412, 4.269, 5.906], [6.012, 7.985, 11.57], [6.549, 1.691, 9.991], [9.667, 7.594, 5.542], [8.064, 9.692, 5.027], [3.123, 6.0, 9.396], [0.899, 9.18, 8.787], [7.376, 5.182, 8.037], [8.705, 7.35, 10.991], [0.643, 3.838, 10.267], [3.138, 4.411, 9.636], [5.67, 6.996, 27.998], [5.34, 8.745, 29.809], [4.192, 10.496, 29.383], [8.149, 5.246, 29.763], [7.054, 7.081, 24.171], [10.594, 8.749, 29.806], [8.192, 10.499, 27.803], [5.131, 9.759, 19.566], [1.528, 1.746, 28.276], [1.866, 5.279, 26.122], [6.785, 5.245, 28.284], [4.186, 4.637, 14.554], [4.195, 3.495, 29.38], [2.897, 5.251, 29.759], [9.559, 7.179, 20.725], [8.198, 6.99, 27.801], [4.528, 10.434, 24.152], [8.455, 10.498, 25.722], [5.668, 3.496, 27.99], [5.666, 10.499, 27.998], [10.919, 6.999, 27.993], [2.896, 1.746, 29.749], [10.593, 5.251, 29.809], [3.167, 10.474, 25.711], [1.696, 10.523, 24.336], [9.448, 6.996, 29.386], [6.783, 1.748, 28.288], [10.591, 1.742, 29.804], [9.446, 3.497, 29.391], [4.737, 6.994, 24.199], [2.942, 3.5, 27.797], [3.048, 3.424, 25.691], [5.69, 1.586, 24.435], [8.198, 3.496, 27.805], [5.289, 4.983, 22.716], [10.918, 3.5, 28.001], [3.822, 2.72, 23.675], [10.926, 1.676, 24.536], [10.912, 10.496, 27.988], [8.152, 8.746, 29.755], [11.074, 5.429, 24.37], [2.942, 10.493, 27.796], [2.947, 6.996, 27.796], [8.158, 3.51, 25.584], [8.451, 6.948, 25.668], [5.337, 1.75, 29.809], [8.187, 1.138, 22.51], [4.195, 6.995, 29.384], [7.142, 10.484, 24.097], [5.754, 8.77, 24.462], [3.243, 6.944, 25.666], [9.604, 1.74, 26.054], [9.594, 5.039, 25.677], [9.592, 8.791, 25.926], [1.533, 5.25, 28.282], [4.332, 5.058, 25.424], [2.899, 8.748, 29.753], [6.134, 3.558, 24.877], [1.807, 8.693, 26.127], [9.446, 10.495, 29.385], [8.149, 1.75, 29.764], [11.041, 8.758, 24.472], [4.243, 1.77, 25.957], [5.339, 5.242, 29.804], [1.532, 8.75, 28.278], [6.781, 8.747, 28.284], [7.049, 8.78, 26.098], [7.041, 1.641, 26.085], [7.079, 5.395, 26.196], [9.71, 10.532, 23.976], [1.751, 1.765, 26.15], [4.145, 7.292, 20.516], [1.336, 1.804, 22.325], [2.16, 1.76, 16.39], [5.948, 4.728, 16.835], [2.81, 2.7, 22.192], [7.156, 0.919, 20.381], [10.039, 8.763, 21.011], [7.245, 1.348, 14.444], [7.944, 4.843, 20.896], [10.377, 4.497, 19.732], [5.963, 5.376, 24.179], [5.783, 1.644, 15.225], [6.581, 1.171, 18.785], [2.877, 10.068, 17.632], [8.695, 9.752, 21.56], [7.655, 4.862, 23.805], [1.525, 0.282, 15.925], [2.354, 7.839, 14.338], [6.998, 4.033, 14.367], [8.977, 2.53, 23.848], [2.756, 10.027, 20.393], [6.801, 7.566, 19.975], [10.86, 10.15, 16.926], [5.448, 8.339, 20.588], [2.496, 4.25, 21.647], [5.745, 8.808, 22.246], [1.874, 7.02, 24.181], [3.785, 1.926, 21.045], [7.154, 10.481, 17.753], [4.529, 5.983, 12.38], [2.095, 1.699, 19.03], [11.221, 8.789, 22.29], [9.457, 4.176, 21.084], [10.183, 3.434, 17.147], [8.536, 1.989, 15.298], [9.844, 7.072, 24.157], [0.42, 0.891, 14.543], [9.626, 5.451, 15.398], [0.338, 4.454, 15.999], [6.324, 6.616, 14.897], [10.308, 4.801, 22.499], [2.6, 9.772, 14.919], [7.192, 1.902, 12.646], [3.618, 7.446, 15.358], [1.451, 3.52, 24.283], [9.271, 2.418, 21.194], [6.489, 2.004, 22.653], [3.215, 0.459, 19.089], [10.695, 9.41, 19.607], [1.552, 5.382, 16.694], [4.315, 8.72, 25.931], [2.171, 6.096, 13.614], [4.774, 1.497, 18.58], [7.273, 2.601, 18.27], [5.902, 5.025, 15.196]]}, "run_times": ["melt and quench of 2 cells with the learned potential PET-MAD, 64 runs (198 atoms): 2,517 to 8,341 s each on 4 vCPUs (AMD EPYC, Intel Xeon).", "r²SCAN relaxation, 91 runs (198 atoms): 390 to 1,770 s each on 16 vCPUs (AMD EPYC, Intel Xeon).", "HSE06 single point (198 atoms): 1,706 s on 16 vCPUs (AMD EPYC).", "r²SCAN relaxation, 2 runs (198 atoms): 1,779 to 1,845 s each on 16 vCPUs (AMD EPYC, Intel Xeon)."]}